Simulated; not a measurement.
{"formula": "TaNiIrPt", "space_group": "I-4m2", "property": "relaxed structure and formation energy", "method": {"name": "r²SCAN", "program": "dft", "known_error": "On alloys and other crystals with few anions or none in our tests, it missed measured formation enthalpies by 0.05 eV per atom and volumes by 1.5% on average. Its competing phases and elements may have used any of our builds. Put on one zero, their energies agreed within 0.13 meV per atom in nine of ten, but about one magnetic run in fifty ended in another state."}, "notes": ["A learned potential took the relaxation's first steps, and DFT finished it. No distortion of lower symmetry was looked for, except any that an order of spins or orbitals brings, so the crystal may be unstable against one.", "The values with spin–orbit coupling rest on a further run, with no atom moved. All the others leave it out.", "The hull is built from a list of measured and predicted phases of these elements, in the same method. Most of those were relaxed by a learned potential and then loosely by DFT, which in a few left the potential's cell as it was.", "In our tests the cohesive energies of 22 transition metals missed by 0.4 eV per atom on average, and a compound carries its elements' errors in proportion.", "The states at the Fermi level are averaged over about 0.1 eV.", "The formation energy is relative to bcc Ta, ferromagnetic fcc Ni, fcc Ir and fcc Pt.", "Our list of phases has no other structure of this formula, so none was compared."], "structure": {"cell": {"a": 3.888, "c": 7.579}, "sites": [["Ta", "2a", 0, 0, 0], ["Ni", "2b", 0, 0, 0.5], ["Ir", "2c", 0, 0.5, 0.25], ["Pt", "2d", 0, 0.5, 0.75]], "relaxed_in": "r²SCAN", "before_relaxation": {"source": "a calculated one from the Alexandria database", "space_group": "I-4m2", "cell": {"a": 3.917, "c": 7.656}, "sites": [["Ta", "2a", 0, 0, 0], ["Ni", "2b", 0, 0, 0.5], ["Ir", "2c", 0, 0.5, 0.25], ["Pt", "2d", 0, 0.5, 0.75]]}}, "values": {"formation_energy_eV_per_atom": -0.606, "energy_above_hull_meV_per_atom": 57, "cohesive_energy_eV_per_atom": 6.96, "band_gap_eV": 0.0, "states_at_fermi_level_per_eV_per_atom": 0.64, "unenhanced_sommerfeld_coefficient_mJ_per_K2_per_mol_of_atoms": 1.52, "density_g_per_cm3": 18.17, "volume_Å3_per_atom": 14.32, "magnetic_order": "none", "formation_energy_with_spin_orbit_eV_per_atom": -0.607, "band_gap_with_spin_orbit_eV": 0.0, "states_at_fermi_level_with_spin_orbit_per_eV_per_atom": 0.66, "dimensions_of_bonding": 3, "is_polar": false, "nearest_neighbours_Å": {"Ni–Ir": 2.71, "Ta–Ir": 2.71, "Ta–Pt": 2.71}, "neighbours": {"Ta": "4 Ir at 2.71 Å, 4 Pt at 2.71 Å and 4 Ni at 2.75 Å [cuboctahedron]", "Ni": "4 Ir at 2.71 Å, 4 Pt at 2.71 Å and 4 Ta at 2.75 Å [cuboctahedron]", "Ir": "4 Ta at 2.71 Å, 4 Ni at 2.71 Å and 4 Pt at 2.75 Å [cuboctahedron]", "Pt": "4 Ta at 2.71 Å, 4 Ni at 2.71 Å and 4 Ir at 2.75 Å [cuboctahedron]"}, "shortest_distances_of_other_pairs_Å": {"Ta–Ta": 3.89, "Ni–Ni": 3.89, "Ir–Ir": 3.89, "Pt–Pt": 3.89}, "lowest_mixture_of_other_formulas": [{"formula": "TaIr3", "space_group": "Pm-3m", "share_of_atoms": 0.333, "formation_energy_eV_per_atom": -0.751, "structure_is_from": "the Materials Project"}, {"formula": "TaNi2Pt", "space_group": "Pmn2_1", "share_of_atoms": 0.333, "formation_energy_eV_per_atom": -0.537, "structure_is_from": "our own calculations"}, {"formula": "TaNiPt2", "space_group": "Pmmn", "share_of_atoms": 0.333, "formation_energy_eV_per_atom": -0.699, "structure_is_from": "OQMD"}], "energy_above_that_mixture_meV_per_atom": 57}, "notes_on_the_results": {"notes": ["No lower state came from starting with parallel or opposed spins."]}, "run_times": {"relaxation_and_ground_state": ["The learned potential PET-OMat, first guess at the structure, which DFT may not use (4 atoms): 10 s on 4 vCPUs (Intel Xeon).", "r²SCAN single point, 8 runs: from 7 s (4 atoms, 147 k-points, spin-polarised) to 30 s (8 atoms, 300 k-points, spin-polarised, light settings) on 4 vCPUs (AMD EPYC), summing to 1.9 min.", "r²SCAN relaxation (4 atoms, 800 k-points, 5 steps): 12 s on 4 vCPUs (AMD EPYC).", "r²SCAN relaxation (4 atoms, 3,456 k-points, 4 steps): 18 s on 16 vCPUs (AMD EPYC).", "r²SCAN single point with band energies (4 atoms, 800 k-points, bands at 301 k-points): 18 s on 4 vCPUs (AMD EPYC).", "r²SCAN single point with density of states (4 atoms, 15×15×15 k-mesh): 22 s on 4 vCPUs (AMD EPYC).", "r²SCAN+SOC single point with density of states (4 atoms, 15×15×15 k-mesh): 25 s on 16 vCPUs (AMD EPYC).", "Together these used 23 vCPU-minutes."]}}